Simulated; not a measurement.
{"formula": "Y3IrPd2", "space_group": "Cmmm", "property": "Bader charges", "method": {"name": "r²SCAN, with Bader's analysis of the density", "program": "our DFT code", "known_error": "In our tests on over 100 crystals, our DFT code's and VASP's mean charges of an element differed by 0.01 e in the median, and by about 0.3 e at most, in perchlorates, where our DFT code's match a calculation with all the electrons."}, "notes": ["Sites are numbered by element in the order of the structure's list, and are given only where an element's atoms differ by 0.05 e or more.", "A Bader charge is not an oxidation state: in a salt it's usually smaller, and in an alloy it also counts how the atoms share the space.", "Our own script averages the atoms' charges, and gives any maximum of the density on a bond between two like atoms of a non-metal or metalloid to those atoms.", "Electrons between the atoms, as in an electride, count as an atom's unless the density has a maximum there.", "The values leave out spin–orbit coupling."], "values": {"mean_charges_e": {"Y": 1.67, "Ir": -2.04, "Pd": -1.48}, "charges_of_unlike_sites_e": {"Pd1": -1.38, "Pd2": -1.59, "Pd3": -1.47}, "mean_basin_volumes_Å3": {"Y": 14.9, "Ir": 28.7, "Pd": 26.0}}, "structure": {"cell": {"a": 4.898, "b": 14.696, "c": 6.968}, "sites": [["Y", "4k", 0, 0, 0.2446], ["Y", "8n", 0, 0.3311, 0.2419], ["Ir", "4i", 0, 0.1643, 0], ["Pd", "2b", 0.5, 0, 0], ["Pd", "2c", 0.5, 0, 0.5], ["Pd", "4j", 0, 0.1673, 0.5]], "relaxed_in": "r²SCAN", "starting_structure": "a calculated one from the Alexandria database"}, "ground_state": {"method": "r²SCAN", "program": "our DFT code", "energy_above_hull_meV_per_atom": 18, "magnetic_order": "none"}, "run_times": {"this_property": ["Our DFT code, r²SCAN single point with Bader charges (12 atoms, 360 k-points): 10 s on 16 vCPUs (AMD EPYC)."]}}